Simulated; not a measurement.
{"formula": "TiPt5Sb", "space_group": "P4/mmm", "property": "electric field gradients and quadrupole couplings", "method": {"name": "r²SCAN", "program": "dft", "known_error": "These runs use's own PAW data, which differ from the ground state's."}, "notes": ["The gradients are for atoms at rest. Vzz is the tensor's principal value of largest size. A coupling is the size of eQVzz/h, for the isotope's tabulated quadrupole moment Q (Stone, IAEA, INDC(NDS)-0833, 2021). A site's number counts its element's sites in the structure's order.", "Spin–orbit coupling is left out, which can move the gradients at and beside Pt and Sb. In our tests it moved some heavy elements' by next to nothing, and Bi's in Bi₂Se₃ by over half."], "caution": "Some of these results are doubtful; see the notes after them.", "structure": {"cell": {"a": 3.954, "c": 7.6}, "sites": [["Ti", "1a", 0, 0, 0], ["Pt", "1c", 0.5, 0.5, 0], ["Pt", "4i", 0, 0.5, 0.2525], ["Sb", "1d", 0.5, 0.5, 0.5]], "relaxed_in": "r²SCAN", "starting_structure": "a calculated one, made by putting other elements into a structure from the Materials Project or the Crystallography Open Database and relaxing it with the learned potential PET-OMat"}, "values": {"sites": {"Ti": {"Vzz_1e21_V_per_m2": -1.72, "asymmetry": 0.0, "isotope": "49Ti", "quadrupole_coupling_size_MHz": 10.3, "highest_NQR_line_MHz": 2.21}, "Pt1": {"Vzz_1e21_V_per_m2": -13.6, "asymmetry": 0.0, "Vzz_axis": "along c"}, "Pt2": {"Vzz_1e21_V_per_m2": 12.4, "asymmetry": 0.13, "Vzz_axis": "along c"}, "Sb": {"Vzz_1e21_V_per_m2": -4.27, "asymmetry": 0.0, "isotope": "121Sb", "quadrupole_coupling_size_MHz": 56.0, "highest_NQR_line_MHz": 16.8}}}, "ground_state": {"method": "r²SCAN", "program": "dft", "energy_above_hull_meV_per_atom": 13, "magnetic_order": "none"}, "notes_on_the_results": {"notes": ["By Löwdin's projections in the DFT code, Pt1's d orbitals hold 8.98 electrons, and dxy + dx²−y² − (dxz + dyz)/2 − dz² is −0.04, with z along the axis of Vzz; Pt2's d orbitals hold 9.02 electrons, and dxy + dx²−y² − (dxz + dyz)/2 − dz² is +0.01, with z along the axis of Vzz. These counts move charge from anions to cations, so they compare only between sites with like neighbours, and to about 0.03 electron. A positive imbalance makes Vzz more positive, but uneven p orbitals, which aren't counted, often outweigh it.", "The gradient at Pt1 and Pt2 is what is left of large parts that cancel.", "At Ti and Sb, a coarser mesh of k-points may change the gradient by up to a quarter, or by 0.04 × 10²¹ V/m² where it is small.", "We haven't compared a gradient at Pt1 and Pt2 with measurement, so the known error doesn't cover it."]}, "run_times": {"this_property": ["r²SCAN single point with electric field gradients (7 atoms, 3,388 k-points): 84 s on 4 vCPUs (Intel Xeon).", "r²SCAN single point with electric field gradients on a coarser k-mesh as a check (7 atoms, 1,536 k-points): 42 s on 4 vCPUs (Intel Xeon).", "r²SCAN single point (7 atoms, 810 k-points): 25 s on 4 vCPUs (AMD EPYC).", "Together these used 10 vCPU-minutes."]}}